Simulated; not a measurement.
{"formula": "Ti3NbIr", "space_group": "P-1", "property": "plasma frequency and Fermi velocity", "method": {"name": "r²SCAN", "program": "The DFT code and BoltzTraP2 26.3.1", "known_error": "In our tests on 28 metals, its plasma frequencies missed the measured ones by 13% in the median and were mostly too high, most of all in the magnets Fe and FeSn, at 1.7 and 2.6 times the measured."}, "notes": ["BoltzTraP2 interpolated the bands from 5001 irreducible k-points. The sums over the Fermi surface are at 300 K, without spin–orbit coupling. The plasma frequency is Drude's, unscreened. All electrons are taken to have one mean free path λ, which isn't calculated. Correlations that make electrons heavier are left out."], "structure": {"cell": {"a": 5.264, "b": 5.262, "c": 6.974, "alpha": 78.82, "beta": 68.7, "gamma": 63.99}, "sites": [["Ti", "2i", 0.2333, 0.4792, 0.1099], ["Ti", "2i", 0.2398, 0.2412, 0.5022], ["Ti", "2i", 0.2653, 0.0432, 0.9035], ["Nb", "2i", 0.2483, 0.649, 0.7028], ["Ir", "2i", 0.2544, 0.8508, 0.295]], "relaxed_in": "r²SCAN", "starting_structure": "a calculated one from the Alexandria database"}, "values": {"plasma_frequency_eV": 3.2, "rms_fermi_velocity_1e5_m_per_s": 2.51, "resistivity_times_mean_free_path_1e-16_ohm_m2": 13.1, "lowest_plasma_frequency_eV": 2.78, "highest_plasma_frequency_eV": 3.69, "resistivity_times_mean_free_path_along_best_axis_1e-16_ohm_m2": 10.2, "resistivity_times_mean_free_path_along_worst_axis_1e-16_ohm_m2": 17.2}, "ground_state": {"method": "r²SCAN", "program": "dft", "energy_above_hull_meV_per_atom": 63, "magnetic_order": "none"}, "notes_on_the_results": {"notes": ["The plasma frequency is 3.69 eV at 4° from [1−10], 3.07 at 9° from the normal to the ab plane and 2.78 at 8° from [110], with a root mean square of 3.20. On their own k-mesh, these sums have 1.01 states per eV and atom at the Fermi level.", "The resistivity times λ is 10.2 × 10⁻¹⁶ Ω m² at 5° from [1−10], 14.0 at 6° from the normal to the ab plane and 17.2 at 4° from [110], with a harmonic mean of 13.1."]}, "run_times": {"this_property": ["r²SCAN single point with band energies, 11 runs (10 atoms, 280 k-points): from 17 s (bands at 320 k-points) to 41 s (bands at 1,251 k-points) on 16 vCPUs (AMD EPYC), summing to 5.0 min.", "BoltzTraP2, band interpolation and Boltzmann transport, 3 runs (10 atoms, 9 bands): from 5 s (244 irreducible k-points) to 16 s (1,784 irreducible k-points) on 4 vCPUs (AMD EPYC), summing to 27 s.", "BoltzTraP2, band interpolation and Boltzmann transport (10 atoms, 9 bands, 5,001 irreducible k-points): 3.0 min on 32 vCPUs (AMD EPYC).", "Together these used 3.0 vCPU-hours."]}}